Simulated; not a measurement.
{"formula": "Ag2ZrSeS2", "space_group": "C2/m", "property": "electric field gradients and quadrupole couplings", "method": {"name": "r²SCAN", "program": "dft", "known_error": "In our tests on 74 crystals, 83 quadrupole couplings of various elements lay typically 10% from the measured ones, and within 25% four times in five, though small ones can be far off."}, "notes": ["The gradients are for atoms at rest. Vzz is the tensor's principal value of largest size. A coupling is the size of eQVzz/h, for the isotope's tabulated quadrupole moment Q (Stone, IAEA, INDC(NDS)-0833, 2021). A site's number counts its element's sites in the structure's order.", "The remaining notes are on the crystal's structure and ground state.", "r²SCAN puts Cu's and Ag's filled d levels too high, so such a compound's gap is typically 0.6 to 1.1 eV too narrow, and can close."], "caution": "Some of these results are doubtful; see the notes after them.", "values": {"sites": {"Ag1": {"Vzz_1e21_V_per_m2": 7.95, "asymmetry": 0.48}, "Ag2": {"Vzz_1e21_V_per_m2": -11.4, "asymmetry": 0.12}, "Zr": {"Vzz_1e21_V_per_m2": -5.05, "asymmetry": 0.99, "isotope": "91Zr", "quadrupole_coupling_size_MHz": 21.5, "highest_NQR_line_MHz": 5.7}, "Se": {"Vzz_1e21_V_per_m2": 8.5, "asymmetry": 0.78}, "S1": {"Vzz_1e21_V_per_m2": 4.38, "asymmetry": 0.3, "Vzz_axis": "at 17° to its shortest bond (to Ag)", "isotope": "33S", "quadrupole_coupling_size_MHz": 7.34, "highest_NQR_line_MHz": 3.73}, "S2": {"Vzz_1e21_V_per_m2": -7.14, "asymmetry": 0.86, "Vzz_axis": "towards a neighbouring Zr", "isotope": "33S", "quadrupole_coupling_size_MHz": 12.0, "highest_NQR_line_MHz": 6.7}}}, "structure": {"cell": {"a": 19.573, "b": 3.894, "c": 7.227, "beta": 90.34}, "sites": [["Ag", "4i", 0.024, 0, 0.1871], ["Ag", "4i", 0.3045, 0, 0.5083], ["Zr", "4i", 0.3524, 0, 0.9356], ["Se", "4i", 0.2392, 0, 0.1983], ["S", "4i", 0.1029, 0, 0.8711], ["S", "4i", 0.4197, 0, 0.654]], "relaxed_in": "r²SCAN", "starting_structure": "a calculated one from the Open Quantum Materials Database"}, "ground_state": {"method": "r²SCAN", "program": "dft", "energy_above_hull_meV_per_atom": 78, "magnetic_order": "none"}, "notes_on_the_results": {"notes": ["By Löwdin's projections, S1's p orbital along the axis of Vzz holds 1.56 electrons, and the two across it 1.60 each on average; S2's p orbital along the axis of Vzz holds 1.63 electrons, and the two across it 1.58 each on average. These counts move charge from anions to cations, so they compare only between sites with like neighbours, and to about 0.03 electron. In our tests an imbalance of under 0.2 electron followed the gradient poorly.", "Where the asymmetry is near 1, Vzz's sign and axis say little."]}, "run_times": {"this_property": ["r²SCAN single point with electric field gradients (12 atoms, 144 k-points): 25 s on 4 vCPUs (AMD EPYC).", "r²SCAN single point (12 atoms, 144 k-points): 31 s on 4 vCPUs (AMD EPYC).", "Together these used 3.7 vCPU-minutes."]}}